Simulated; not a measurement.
{"formula": "V2OF5", "space_group": "P1", "property": "relaxed structure and formation energy", "method": {"name": "r²SCAN+U (U = 1 eV on V)", "program": "dft", "known_error": "On oxides and halides with a U in our tests, it missed measured formation enthalpies by 0.03 eV per atom and volumes by 1% on average. Its competing phases and elements may have used any of our builds. Put on one zero, their energies agreed within 0.13 meV per atom in nine of ten, but about one magnetic run in fifty ended in another state."}, "notes": ["The hull is built from a list of measured and predicted phases of these elements, in the same method. Most of those were relaxed by a learned potential and then loosely by DFT, which in a few left the potential's cell as it was.", "The energies of the metals with a U, and of O₂, F₂ and Cl₂, each have a shift that is fitted to measured formation enthalpies.", "In our tests on fluorides of Cr and Co, the method favoured the metal's higher valence by about 0.2 eV per metal atom, which bears on the energy above the hull.", "A label such as V1 counts that element's sites, in the structure's order.", "The formation energy is relative to V's fitted energy, O₂'s fitted energy and F₂'s fitted energy.", "In our tests on five chlorides and bromides, the gap in r²SCAN with a U was up to 1.5 eV too narrow. We have tested no fluoride, whose gap may be several eV too narrow.", "r²SCAN+U can choose the wrong magnetic order, or give one to a crystal that really has none."], "caution": "Some of these results are doubtful; see the notes after them.", "values": {"formation_energy_eV_per_atom": -3.037, "energy_above_hull_meV_per_atom": 1, "band_gap_eV": 1.02, "gap_is_direct": false, "least_direct_gap_eV": 1.08, "density_g_per_cm3": 3.52, "volume_Å3_per_atom": 12.54, "magnetic_order": "ferromagnetic", "kind_of_order_is_decided_in_this_method": false, "net_moment_μB_per_formula_unit": 3.0, "dimensions_of_bonding": 3, "is_polar": true, "nearest_neighbours_Å": {"V–O": 1.64, "V–F": 1.91}, "neighbours": {"V1, V4, V7 and V8": "5 F at 1.91 to 2.00 Å and 1 O at 1.90 to 1.93 Å", "V2, V3, V5 and V6": "1 O at 1.64 to 1.66 Å and 5 F at 1.91 to 2.04 Å [VOF₅ octahedron, uneven bonds, angles 81 to 98°]", "O1, O2, O3 and O4": "2 V (1 at 1.64 to 1.66 and 1 at 1.90 to 1.93 Å) (153 to 156° apart)", "F1, F2, F3, F4, F5, F6, F7, F8, F9, F10, F11, F12, F13, F14, F15, F16, F17, F18, F19 and F20": "2 V at 1.91 to 2.04 Å (140 to 154° apart)"}, "shortest_distances_of_other_pairs_Å": {"V–V": 3.47}, "lowest_mixture_of_other_formulas": [{"formula": "V4OF11", "space_group": "C2", "share_of_atoms": 0.5, "formation_energy_eV_per_atom": -3.117, "structure_is_from": "the Materials Project"}, {"formula": "V4O3F9", "space_group": "P1", "share_of_atoms": 0.5, "formation_energy_eV_per_atom": -2.96, "structure_is_from": "the Materials Project"}], "energy_above_that_mixture_meV_per_atom": 1}, "structure": {"cell": {"a": 5.147, "b": 5.322, "c": 16.953, "alpha": 88.31, "beta": 81.4, "gamma": 61.01}, "sites": [["V", "1a", 0, 0, 0], ["V", "1a", -0.0059, 0.4703, 0.5022], ["V", "1a", 0.2274, 0.4091, 0.12], ["V", "1a", 0.2415, 0.8772, 0.6216], ["V", "1a", 0.4966, 0.2289, 0.7524], ["V", "1a", 0.4992, 0.7697, 0.256], ["V", "1a", 0.7437, 0.6389, 0.8707], ["V", "1a", 0.7411, 0.1187, 0.3726], ["O", "1a", 0.0355, 0.1976, 0.5564], ["O", "1a", 0.0491, 0.6809, 0.065], ["O", "1a", 0.533, 0.9568, 0.8089], ["O", "1a", 0.5633, 0.9164, 0.3294], ["F", "1a", 0.0698, 0.1679, 0.0866], ["F", "1a", 0.0575, 0.6735, 0.586], ["F", "1a", 0.0668, 0.4656, 0.7806], ["F", "1a", 0.0634, 0.9579, 0.2844], ["F", "1a", 0.4216, 0.3052, 0.4611], ["F", "1a", 0.4271, 0.7972, 0.9614], ["F", "1a", 0.4316, 0.5746, 0.1664], ["F", "1a", 0.4286, 0.0809, 0.6583], ["F", "1a", 0.4641, 0.057, 0.1806], ["F", "1a", 0.4713, 0.5474, 0.6857], ["F", "1a", 0.5129, 0.4393, 0.3117], ["F", "1a", 0.5547, 0.4326, 0.8354], ["F", "1a", 0.5774, 0.2124, 0.0358], ["F", "1a", 0.5638, 0.7118, 0.5328], ["F", "1a", 0.9296, 0.3418, 0.4069], ["F", "1a", 0.926, 0.046, 0.7111], ["F", "1a", 0.9231, 0.5279, 0.2133], ["F", "1a", 0.9326, 0.8416, 0.9102], ["F", "1a", 0.9592, 0.8139, 0.4383], ["F", "1a", 0.9745, 0.3223, 0.9334]], "relaxed_in": "r²SCAN+U (U = 1 eV on V)", "before_relaxation": {"source": "a calculated one from the Materials Project", "space_group": "P1", "cell": {"a": 5.307, "b": 5.436, "c": 17.461, "alpha": 88.46, "beta": 81.52, "gamma": 60.83}, "sites": [["V", "1a", 0, 0, 0], ["V", "1a", 0.001, 0.4663, 0.5033], ["V", "1a", 0.2348, 0.4078, 0.1196], ["V", "1a", 0.248, 0.8719, 0.6231], ["V", "1a", 0.5014, 0.2243, 0.753], ["V", "1a", 0.5078, 0.7671, 0.2541], ["V", "1a", 0.7459, 0.631, 0.872], ["V", "1a", 0.7499, 0.1126, 0.3731], ["O", "1a", 0.0487, 0.1888, 0.5574], ["O", "1a", 0.0596, 0.6834, 0.0659], ["O", "1a", 0.5502, 0.9496, 0.8074], ["O", "1a", 0.5836, 0.9121, 0.3254], ["F", "1a", 0.0728, 0.1793, 0.0842], ["F", "1a", 0.0726, 0.6624, 0.5844], ["F", "1a", 0.0773, 0.453, 0.786], ["F", "1a", 0.0818, 0.9596, 0.2876], ["F", "1a", 0.4203, 0.2909, 0.4587], ["F", "1a", 0.425, 0.7986, 0.9591], ["F", "1a", 0.4271, 0.5832, 0.1682], ["F", "1a", 0.4282, 0.0793, 0.6615], ["F", "1a", 0.4606, 0.065, 0.1808], ["F", "1a", 0.4633, 0.5494, 0.6881], ["F", "1a", 0.5296, 0.4404, 0.3119], ["F", "1a", 0.5667, 0.4232, 0.8344], ["F", "1a", 0.5766, 0.2141, 0.0376], ["F", "1a", 0.5788, 0.6995, 0.5365], ["F", "1a", 0.9211, 0.334, 0.4122], ["F", "1a", 0.9221, 0.0476, 0.7091], ["F", "1a", 0.9239, 0.5323, 0.2095], ["F", "1a", 0.9314, 0.8299, 0.9128], ["F", "1a", 0.9621, 0.7994, 0.4387], ["F", "1a", 0.9654, 0.3136, 0.9351]]}}, "notes_on_the_results": {"notes": ["DFT reaches this structure both by itself and after a learned potential has taken the relaxation's first steps. No distortion of lower symmetry was looked for, except any that an order of spins or orbitals brings, so the crystal may be unstable against one.", "Through its 1 O and 5 F, each V shares corners with 6 V (V–O/F–V 140 to 156°).", "Another structure of this formula, one from the Materials Project in space group P3_2, lies 3 meV per atom below the crystal, which counts as a tie, and has nearly the same volume.", "The magnetic order is undecided, since the lowest states are too close to rank with confidence.", "Occupations of the d shells' natural orbitals, out of 1 for each spin, with U = 1 eV on V: V1, majority 0.95, 0.94, 0.22, 0.20, 0.14 and minority 0.19, 0.18, 0.09, 0.07 × 2; V2, majority 0.98, 0.37, 0.35, 0.30, 0.20 and minority 0.28, 0.18 × 2, 0.17, 0.07; V3, majority 0.98, 0.37, 0.35, 0.30, 0.19 and minority 0.28, 0.18 × 2, 0.17, 0.07; V4, majority 0.95, 0.94, 0.22, 0.20, 0.14 and minority 0.19, 0.18, 0.09, 0.07 × 2. Other sites are left out.", "The electrons with a U may settle in several states, and this is the lowest that a search found in this cell.", "The band gap is indirect, from the zone-boundary point k = (0, 0.5, −0.5) to the zone-boundary point k = (0, 0, 0.5). Both edges of the gap belong to the majority spin. The least direct gap within one spin lies at a point near k = (0.27, 0.25, 0.01). Here k is in the reciprocal axes of the conventional cell."]}, "run_times": {"relaxation_and_ground_state": ["The learned potential PET-OMat, first guess at the structure, which DFT may not use (32 atoms): 14 s on 4 vCPUs (AMD EPYC).", "r²SCAN+U single point, 63 runs: from 11 s (32 atoms, 16 k-points, spin-polarised, light settings) to 6.6 min (32 atoms, 112 k-points, spin-polarised) on 16 vCPUs, summing to 84 min.", "r²SCAN+U search for the lowest filling of the orbitals, 3 runs (32 atoms, 9 k-points, spin-polarised, light settings): 1.9 to 29 min each on 4 vCPUs (Intel Xeon), summing to 53 min.", "r²SCAN+U relaxation, 7 runs (spin-polarised): from 60 s (32 atoms, 30 k-points, 8 steps) to 11 min (64 atoms, 12 k-points, 10 steps) on 16 vCPUs, summing to 28 min.", "r²SCAN+U single point with band energies, 2 runs (32 atoms, 112 k-points, spin-polarised): 47 s (bands at 30 k-points) and 3.9 min (bands at 70 k-points) on 16 vCPUs.", "Together these used 34 vCPU-hours."]}}